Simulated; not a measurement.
{"series": "Core levels after a step on bare W(110): MoO₂Cl₂ loses one Cl after another, the first as it arrives from the gas", "what_changes": "the number of ligands already lost", "about": "These values are gathered from the members' own records, and the series may have further members that aren't given here. A pair of members is compared in the methods that have both. The methods disagree on it if two put it in opposite orders, each by more than any stated margin, and it's otherwise too close to tell if one is within that margin. Signs are counted likewise. A percentage is null where the mean size is within the margin. Agreement between methods doesn't show that they're right.", "quantities": [{"quantity": "Mo 3d5/2 binding energy from the Fermi level, in eV", "methods_and_checks": ["Plane-wave PAW DFT in VASP 6.6.1, as the difference of total energies with and without a core hole, corrected on a surface for the hole's periodic images. Each functional takes the same structure, which r²SCAN+rVV10 in our DFT code relaxed, mostly from a learned potential's proposal. Each element's binding energies are tied to one measured line, so the functionals' agreement on their size shows little, and it's their changes between members that test them. The runs have a frozen core, and on our test molecules r²SCAN's 2p shifts of Al, Si, P and S were on average 6 to 7% larger than all-electron PySCF's, by up to 0.6 eV, and some metals' were off by as large a share or more. A small shift whose initial- and final-state parts nearly cancel can be off by a larger one. A member with unlike atoms of an element gives the sort that its note names. Unless the quantity names an element, that atom can be of another element from one member to the next, as the one that binds comes first. Outside metals each face has its own zero, its vacuum level, so a change of binding energy between faces includes that of their potentials, and spectra wouldn't show it as it stands. Members can differ in their site and coverage, and their own records have the known errors."], "members": [{"member": "0", "note": "3d5/2 of Mo in ClMoO2, bonded to 2 O and Cl, and to W of the surface; its sort is unchecked against measurements", "r²SCAN": 228.54, "RPBE": 228.45, "PBEsol": 228.44}, {"member": "1", "note": "3d5/2 of Mo in MoO2, bonded to 2 O, and to 3 W of the surface; its sort is unchecked against measurements", "r²SCAN": 227.3, "RPBE": 227.31, "PBEsol": 227.34}], "agreement": {"margin": 0.1, "all methods": {"on_each_member's_sign": {"agree": 2, "disagree": 0}, "on_each_pair's_order": {"agree": 1, "disagree": 0}}, "RPBE against r²SCAN": {"on_each_member's_sign": {"agree": 2, "disagree": 0}, "on_each_pair's_order": {"agree": 1, "disagree": 0}, "mean_difference": -0.04, "mean_absolute_difference_as_percent_of_the_mean_size": 0.0, "mean_absolute_difference_in_changes_between_members_as_percent_of_their_mean_size": 8.1}, "PBEsol against r²SCAN": {"on_each_member's_sign": {"agree": 2, "disagree": 0}, "on_each_pair's_order": {"agree": 1, "disagree": 0}, "mean_difference": -0.03, "mean_absolute_difference_as_percent_of_the_mean_size": 0.0, "mean_absolute_difference_in_changes_between_members_as_percent_of_their_mean_size": 11.3}}}, {"quantity": "Cl 2p3/2 binding energy from the Fermi level, in eV", "methods_and_checks": ["Plane-wave PAW DFT in VASP 6.6.1, as the difference of total energies with and without a core hole, corrected on a surface for the hole's periodic images. Each functional takes the same structure, which r²SCAN+rVV10 in our DFT code relaxed, mostly from a learned potential's proposal. Each element's binding energies are tied to one measured line, so the functionals' agreement on their size shows little, and it's their changes between members that test them. The runs have a frozen core, and on our test molecules r²SCAN's 2p shifts of Al, Si, P and S were on average 6 to 7% larger than all-electron PySCF's, by up to 0.6 eV, and some metals' were off by as large a share or more. A small shift whose initial- and final-state parts nearly cancel can be off by a larger one. A member with unlike atoms of an element gives the sort that its note names. Unless the quantity names an element, that atom can be of another element from one member to the next, as the one that binds comes first. Outside metals each face has its own zero, its vacuum level, so a change of binding energy between faces includes that of their potentials, and spectra wouldn't show it as it stands. Members can differ in their site and coverage, and their own records have the known errors."], "members": [{"member": "0", "note": "2p3/2 of Cl, bonded to 3 W of the surface; its sort is unchecked against measurements", "r²SCAN": 199.53, "RPBE": 199.59, "PBEsol": 199.62}, {"member": "1", "note": "2p3/2 of Cl, bonded to 3 W of the surface; its sort is unchecked against measurements", "r²SCAN": 199.63, "RPBE": 199.66, "PBEsol": 199.69}], "agreement": {"margin": 0.1, "all methods": {"on_each_member's_sign": {"agree": 2, "disagree": 0}, "on_each_pair's_order": {"agree": 0, "disagree": 0, "too_close_to_tell": 1}}, "RPBE against r²SCAN": {"on_each_member's_sign": {"agree": 2, "disagree": 0}, "on_each_pair's_order": {"agree": 0, "disagree": 0, "too_close_to_tell": 1}, "mean_difference": 0.045, "mean_absolute_difference_as_percent_of_the_mean_size": 0.0, "mean_absolute_difference_in_changes_between_members_as_percent_of_their_mean_size": null}, "PBEsol against r²SCAN": {"on_each_member's_sign": {"agree": 2, "disagree": 0}, "on_each_pair's_order": {"agree": 0, "disagree": 0, "too_close_to_tell": 1}, "mean_difference": 0.075, "mean_absolute_difference_as_percent_of_the_mean_size": 0.0, "mean_absolute_difference_in_changes_between_members_as_percent_of_their_mean_size": null}}}, {"quantity": "O 1s binding energy from the Fermi level, in eV", "methods_and_checks": ["Plane-wave PAW DFT in VASP 6.6.1, as the difference of total energies with and without a core hole, corrected on a surface for the hole's periodic images. Each functional takes the same structure, which r²SCAN+rVV10 in our DFT code relaxed, mostly from a learned potential's proposal. Each element's binding energies are tied to one measured line, so the functionals' agreement on their size shows little, and it's their changes between members that test them. The runs have a frozen core, and on our test molecules r²SCAN's 2p shifts of Al, Si, P and S were on average 6 to 7% larger than all-electron PySCF's, by up to 0.6 eV, and some metals' were off by as large a share or more. A small shift whose initial- and final-state parts nearly cancel can be off by a larger one. A member with unlike atoms of an element gives the sort that its note names. Unless the quantity names an element, that atom can be of another element from one member to the next, as the one that binds comes first. Outside metals each face has its own zero, its vacuum level, so a change of binding energy between faces includes that of their potentials, and spectra wouldn't show it as it stands. Members can differ in their site and coverage, and their own records have the known errors."], "members": [{"member": "0", "note": "1s of O in ClMoO2, bonded to Mo, and to 2 W of the surface; its sort is unchecked against measurements", "r²SCAN": 530.59, "RPBE": 530.66, "PBEsol": 530.86}, {"member": "1", "note": "1s of O in MoO2, bonded to Mo, and to 3 W of the surface; its sort is unchecked against measurements", "r²SCAN": 530.86, "RPBE": 530.96, "PBEsol": 531.18}], "agreement": {"margin": 0.1, "all methods": {"on_each_member's_sign": {"agree": 2, "disagree": 0}, "on_each_pair's_order": {"agree": 1, "disagree": 0}}, "RPBE against r²SCAN": {"on_each_member's_sign": {"agree": 2, "disagree": 0}, "on_each_pair's_order": {"agree": 1, "disagree": 0}, "mean_difference": 0.085, "mean_absolute_difference_as_percent_of_the_mean_size": 0.0, "mean_absolute_difference_in_changes_between_members_as_percent_of_their_mean_size": 11.1}, "PBEsol against r²SCAN": {"on_each_member's_sign": {"agree": 2, "disagree": 0}, "on_each_pair's_order": {"agree": 1, "disagree": 0}, "mean_difference": 0.295, "mean_absolute_difference_as_percent_of_the_mean_size": 0.1, "mean_absolute_difference_in_changes_between_members_as_percent_of_their_mean_size": 18.5}}}, {"quantity": "shift from the substrate's own line, of a surface atom that the species has changed, in eV", "methods_and_checks": ["Plane-wave PAW DFT in VASP 6.6.1, as the difference of total energies with and without a core hole, corrected on a surface for the hole's periodic images. Each functional takes the same structure, which r²SCAN+rVV10 in our DFT code relaxed, mostly from a learned potential's proposal. Each element's binding energies are tied to one measured line, so the functionals' agreement on their size shows little, and it's their changes between members that test them. The runs have a frozen core, and on our test molecules r²SCAN's 2p shifts of Al, Si, P and S were on average 6 to 7% larger than all-electron PySCF's, by up to 0.6 eV, and some metals' were off by as large a share or more. A small shift whose initial- and final-state parts nearly cancel can be off by a larger one. A member with unlike atoms of an element gives the sort that its note names. Unless the quantity names an element, that atom can be of another element from one member to the next, as the one that binds comes first. Outside metals each face has its own zero, its vacuum level, so a change of binding energy between faces includes that of their potentials, and spectra wouldn't show it as it stands. Members can differ in their site and coverage, and their own records have the known errors."], "members": [{"member": "0", "note": "4f7/2 of surface W bonded to 10 W, and to O of the species; the mean of 1 at -0.20 and 2 at 0.16 in r²SCAN; its sort is unchecked against measurements", "r²SCAN": 0.04, "RPBE": 0.03, "PBEsol": 0.04}, {"member": "1", "note": "4f7/2 of surface W bonded to 10 W, and to O of the species; its sort is unchecked against measurements", "r²SCAN": 0.03, "RPBE": 0.02, "PBEsol": 0.03}], "agreement": {"margin": 0.1, "all methods": {"on_each_member's_sign": {"agree": 0, "disagree": 0, "too_close_to_tell": 2}, "on_each_pair's_order": {"agree": 0, "disagree": 0, "too_close_to_tell": 1}}, "RPBE against r²SCAN": {"on_each_member's_sign": {"agree": 0, "disagree": 0, "too_close_to_tell": 2}, "on_each_pair's_order": {"agree": 0, "disagree": 0, "too_close_to_tell": 1}, "mean_difference": -0.01, "mean_absolute_difference_as_percent_of_the_mean_size": null, "mean_absolute_difference_in_changes_between_members_as_percent_of_their_mean_size": null}, "PBEsol against r²SCAN": {"on_each_member's_sign": {"agree": 0, "disagree": 0, "too_close_to_tell": 2}, "on_each_pair's_order": {"agree": 0, "disagree": 0, "too_close_to_tell": 1}, "mean_difference": 0.0, "mean_absolute_difference_as_percent_of_the_mean_size": null, "mean_absolute_difference_in_changes_between_members_as_percent_of_their_mean_size": null}}}]}